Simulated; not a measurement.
{"formula": "HgZn3Se4", "space_group": "Pmn2_1", "property": "point defect", "of": {"defect": "Zn vacancy", "site": ["Zn", "2a", 0, 0.8261, 0.4948]}, "method": {"name": "r²SCAN+rVV10 supercell at one k-point, searched from several starting structures in PBEsol, corrected for its size, and set against HSE06's band edges", "program": "VASP 6.6.1, with our DFT code for the band edges and the permittivity, and pydefect 0.10.1 for the correction", "known_error": "This sort of defect wasn't checked systematically, but donors' levels deeper than 0.1 eV were 0.4 eV from measured ones on average, and anion vacancies' 0.6 eV; formation energies were 0.5 eV off for Schottky and Frenkel pairs, nearly all in halides, and a like calculation of neutral oxygen vacancies was 0.8 eV off."}, "notes": ["Charges from +4 to −2 were calculated, in a supercell of 48 atoms whose images lie 9.7 Å apart. There, at one mean-value k-point, away from Γ, VASP relaxed 34 defect structures with PBEsol, and then, with r²SCAN+rVV10, the best at each charge that the defect held. A relaxation stops, often at its first step in the second functional, once it is predicted to gain under 4 meV more in the first or 8 meV in the second, and that gain is counted. One that runs out of steps may have up to 50 meV left. The size correction (after Kumagai and Oba) uses a static permittivity of 10.9 to 11.7 by axis. Of two sites it is on the one that is lowest at a charge of −2, by 0.02 eV in PBEsol. Its other charges were started only there, and on another site its levels may differ.", "The remaining notes are on the crystal's structure and ground state.", "Without spin–orbit coupling, a narrow gap in r²SCAN+rVV10 of a compound of Sb, Te, Hg or Tl can be too wide as well as too narrow."], "caution": "Some of these results are doubtful; see the notes after them.", "structure": {"cell": {"a": 8.127, "b": 7.031, "c": 6.69}, "sites": [["Hg", "2a", 0, 0.1651, 0], ["Zn", "2a", 0, 0.8261, 0.4948], ["Zn", "4b", 0.2495, 0.3357, 0.4927], ["Se", "2a", 0, 0.161, 0.3953], ["Se", "2a", 0, 0.8109, 0.86], ["Se", "4b", 0.2364, 0.6579, 0.3583]], "relaxed_in": "r²SCAN+rVV10", "starting_structure": "a calculated one from the Alexandria database"}, "values": {"host_band_gap_eV": 1.69, "stable_charges": [2, 0, -2], "transition_levels": [{"charges": "+2/0", "above_valence_band_eV": 0.04, "below_conduction_band_eV": 1.66}, {"charges": "0/-2", "above_valence_band_eV": 0.58, "below_conduction_band_eV": 1.11}], "formation_energy_with_fermi_level_at_valence_band_top_eV": {"+4": 2.37, "+3": 1.87, "+2": 1.49, "+1": 2.18, "0": 1.57, "-1": 2.38, "-2": 2.73}, "formation_energy_with_fermi_level_in_mid_gap_eV": 1.04, "growth_for_these_energies": {"favours_the_defect": "most", "chemical_potentials_from_elements_at_0_K_eV": {"Zn": -1.66}, "in_equilibrium_with": ["the phases into which the crystal would decompose, in its place", "elemental Se", "solid ZnSe from the Materials Project"]}, "opposite_growth": {"chemical_potentials_from_elements_at_0_K_eV": {"Zn": -1.15}, "in_equilibrium_with": ["the phases into which the crystal would decompose, in its place", "elemental Hg", "solid HgSe from the Materials Project", "solid ZnSe from the Materials Project"], "adds_to_formation_energy_eV": 0.51}, "capture_of_a_carrier": {"charge_before": 0, "captures": "electron", "zero_phonon_line_eV": 0.88, "relaxation_energy_eV": 1.38, "mean_phonon_energy_meV": 14, "huang_rhys_factor": 101.9, "classical_barrier_to_nonradiative_capture_eV": 0.04, "emission_peak_if_radiative_eV": null, "emission_width_at_300_K_eV": null}}, "ground_state": {"method": "r²SCAN+rVV10", "program": "our DFT code", "energy_above_hull_meV_per_atom": 15, "magnetic_order": "none"}, "notes_on_the_results": {"notes": ["Aligned by the mean electrostatic potential, HSE06's valence-band top lies 0.30 eV below r²SCAN+rVV10's, and its conduction-band bottom 0.28 eV above r²SCAN+rVV10's, whose gap is 1.12 eV with the supercell's settings. These values leave out spin–orbit coupling, which narrows the ground state's gap by 0.10 eV. Unless it is said below, a deep level stays put while those edges move, so its depth changes by that edge's shift.", "The level (+2/0) takes more than one electron at once (negative U), and there the charge +1 lies 0.65 eV higher. The level (0/−2) takes more than one electron at once (negative U), and there the charge −1 lies 0.23 eV higher.", "At a charge of −2, its 4 nearest Se (at first 2.44 Å away) move about 0.15 Å inwards. At a charge of 0, its 4 nearest Se (at first 2.44 Å away) move by 0.1 to 0.5 Å inwards, and two Se have formed a bond of 2.43 Å. At a charge of +2, one Se atom nearby moves 1.8 Å towards the site, and then has 2 Se at 2.40 Å and 1 Zn at 2.77 Å.", "These energies put the crystal 15 meV per atom above its competing phases of other formulas, which is within the functional's error, so it is taken as level with them, which narrows the chemical potentials' range or fixes them.", "At a charge of 0 the defect can capture an electron from the conduction-band bottom, which frees 0.88 eV. The atoms then move, by 17.0 amu^½ Å in mass-weighted distance, and give 1.38 eV to phonons, which is more than that, so it gives off no light. Of that relaxation, 0.05 eV is the correction for the cell's size, mostly for the ions' polarisation beyond it. The motion and its forces are only those within the cell. By the forces that set off that motion, the phonons' mean energy is 14 meV, and so the Huang–Rhys factor is 102. The two states' parabolas cross 0.04 eV up, which is the classical barrier to capture without light. Any error in HSE06's gap passes into these energies. This capture is at the level (0/−1), 0.81 eV above the valence-band top and 0.88 eV below the conduction-band bottom. That isn't among the levels above, since the state at a charge of −1 misses being stable by 0.23 eV where it comes nearest. In that state, with one unpaired electron and 34% of the atoms' spin on three Se, its 4 nearest Se (at first 2.44 Å away) move about 0.15 Å inwards. Stiff modes rule the phonons' mean energy, so the Huang–Rhys factor is a lower bound. In our tests in GaN, this method's emission peaks were 0.15 to 0.9 eV too low.", "At a charge of 0 or above, the vacancy's holes can bond the anions around it in many ways. So further starting structures brought those anions together, or moved one towards the empty site. The most promising new structures, if any, were also relaxed in r²SCAN+rVV10, and count where it finds them clearly lower. A still lower one isn't ruled out. That near the valence-band top, and at so high a charge, (+2/0) may not lie in the gap at all, given the error of the correction for the cell's size.", "With the Fermi level less than 0.33 eV below the conduction-band bottom its energy is below zero, so it would form until it had pushed the Fermi level back.", "At a charge of +4 and +3, where it isn't stable, the last carriers may be the band's own, which only so small a cell holds near the defect. The size correction reaches 1.8 eV, so the energy at a charge of +4 is less sure. The level (+2/0) lies inside r²SCAN's own valence band, and would leave the gap if it moved with that edge to HSE06's. Only the nearest neighbours are listed, so longer bonds may be left out."]}, "run_times": {"this_property": ["Our DFT code, r²SCAN single point, 2 runs (16 atoms): 26 s (36 k-points) and 62 s (96 k-points) on 4 vCPUs (Intel Xeon).", "Our DFT code, r²SCAN single point with band energies (16 atoms, 36 k-points, bands at 72 k-points): 19 s on 16 vCPUs (AMD EPYC).", "Our DFT code, r²SCAN single point with band energies, 2 runs (16 atoms): 12 s (36 k-points, bands at 5 k-points) and 51 s (54 k-points, bands at 4 k-points) on 4 vCPUs.", "Our DFT code, HSE06 single point (16 atoms, 54 k-points): 4.9 min on 16 vCPUs (AMD EPYC).", "Our DFT code, r²SCAN DFPT Γ-point phonons, permittivity and Born charges with their ground state (16 atoms, 72 k-points, 150-point k-mesh for the density and further k-points of its own for the field's response): 16 min on 4 vCPUs (Intel Xeon 6975P-C).", "pydefect, finite-size charge corrections, 33 runs: 2 to 3 s each on 4 vCPUs, summing to 84 s.", "Its runs, timed or not, include those on the perfect crystal, and any on an element, but not those behind its hull of competing phases."]}}